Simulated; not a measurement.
{"formula": "Co2MnGe", "space_group": "Fm-3m", "property": "core-level shift in X-ray photoemission", "of": {"line": "Ge 3d", "reference": "germanium, in space group 227"}, "method": {"name": "r²SCAN without spin–orbit coupling, with a core electron lifted to the Fermi level on one atom in a supercell of 32 atoms, and the valence electrons relaxed (ΔSCF). Our own script subtracts the reference crystal's result", "program": "VASP 6.6.1, with our DFT code and pydefect 0.10.1 for a charged supercell's images", "known_error": "Our only tests on magnets were ten lines of Fe, Co, Ni, NiO, Co₃Sn₂S₂, CuBi₂O₄ and VN (to which r²SCAN gives moments), of which divalent Cu's lay 1.5 eV below the measured one, and the others from 0.7 below to 0.4 above, while in ionic oxides without moments most lines were about 1 eV too high."}, "notes": ["The reference is counted from its valence band's top, so the shift is higher than it would be from its Fermi level, by up to its gap. The reference's hole is corrected for its periodic images, and that is subtracted with it.", "A positive shift is a higher binding energy than the reference's. The initial-state part is from the level's depth in the ground state, and the screening part is positive where the hole is screened less well than in the reference. Satellites, vibrations and surfaces are left out.", "The level's depth is from the crystal's own cell, and the screening part from two runs of the supercell with the same settings, with the hole and without. There the hole's atom is a species of its own, and the others may have softer PAW files.", "The reference was calculated at its measured structure.", "The remaining notes are on the crystal's structure and ground state.", "r²SCAN can give a metal moments that are too large, or that the real one lacks, and can choose the wrong order."], "structure": {"cell": {"a": 5.685}, "sites": [["Co", "8c", 0.25, 0.25, 0.25], ["Mn", "4a", 0, 0, 0], ["Ge", "4b", 0.5, 0.5, 0.5]], "relaxed_in": "r²SCAN", "starting_structure": "a calculated one from the Materials Project"}, "values": {"binding_energy_from_the_fermi_level_eV": 28.83, "binding_energy_shift_eV": -0.53, "initial_state_part_eV": -0.26, "screening_part_eV": -0.28, "counted_from": "the Fermi level", "reference_counted_from": "the valence band's top"}, "ground_state": {"method": "r²SCAN", "program": "our DFT code", "energy_above_hull_meV_per_atom": 0, "magnetic_order": "ferromagnetic"}, "notes_on_the_results": {"notes": ["The spins were started in the crystal's ferromagnetic order. The reference, germanium, is calculated with no moments allowed, so any shift includes what the moments themselves do."]}, "run_times": {"this_property": ["Our DFT code, r²SCAN DFPT permittivity and Born charges with their ground state (2 atoms, 9×9×9 k-mesh, 9×9×9 k-mesh for the density and further k-points of its own for the field's response): 6 s on 4 vCPUs (AMD EPYC).", "pydefect, image-charge correction: 3 s on 4 vCPUs (AMD EPYC).", "Its runs, timed or not, include those on its reference."]}}